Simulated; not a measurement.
{"formula": "HfRhP", "space_group": "Pnma", "property": "relaxed structure and formation energy", "method": {"name": "r²SCAN", "program": "dft", "known_error": "On compounds other than oxides and halides in our tests, it missed measured formation enthalpies by 0.06 eV per atom and volumes by 1.6% on average. Its competing phases and elements may have used any of our builds. Put on one zero, their energies agreed within 0.13 meV per atom in nine of ten, but about one magnetic run in fifty ended in another state."}, "notes": ["A learned potential took the relaxation's first steps, and DFT finished it. No distortion of lower symmetry was looked for, except any that an order of spins or orbitals brings, so the crystal may be unstable against one.", "The values with spin–orbit coupling rest on a further run, with no atom moved. All the others leave it out.", "The hull is built from a list of measured and predicted phases of these elements, in the same method. Most of those were relaxed by a learned potential and then loosely by DFT, which in a few left the potential's cell as it was.", "In our tests the cohesive energies of 22 transition metals missed by 0.4 eV per atom on average, and a compound carries its elements' errors in proportion.", "The states at the Fermi level are averaged over about 0.1 eV.", "The formation energy is relative to hcp Hf, fcc Rh and black P (measured enthalpies usually start from red P or else from white P, which lies higher).", "Our list of phases has no other structure of this formula, so none was compared."], "structure": {"cell": {"a": 6.451, "b": 3.767, "c": 7.379}, "sites": [["Hf", "4c", 0.0284, 0.25, 0.1801], ["Rh", "4c", 0.1445, 0.25, 0.5635], ["P", "4c", 0.257, 0.25, 0.8766]], "relaxed_in": "r²SCAN", "before_relaxation": {"source": "a calculated one, made by putting other elements into a structure from the Materials Project or the Crystallography Open Database and relaxing it with the learned potential PET-OMat", "space_group": "Pnma", "cell": {"a": 6.445, "b": 3.799, "c": 7.417}, "sites": [["Hf", "4c", 0.0291, 0.25, 0.1794], ["Rh", "4c", 0.149, 0.25, 0.5612], ["P", "4c", 0.2564, 0.25, 0.8751]]}}, "values": {"formation_energy_eV_per_atom": -1.32, "energy_above_hull_meV_per_atom": 0, "cohesive_energy_eV_per_atom": 6.38, "band_gap_eV": 0.0, "states_at_fermi_level_per_eV_per_atom": 0.06, "unenhanced_sommerfeld_coefficient_mJ_per_K2_per_mol_of_atoms": 0.15, "density_g_per_cm3": 11.57, "volume_Å3_per_atom": 14.94, "magnetic_order": "none", "formation_energy_with_spin_orbit_eV_per_atom": -1.316, "band_gap_with_spin_orbit_eV": 0.0, "states_at_fermi_level_with_spin_orbit_per_eV_per_atom": 0.07, "dimensions_of_bonding": 3, "is_polar": false, "nearest_neighbours_Å": {"Rh–P": 2.42, "Hf–P": 2.67}, "neighbours": {"Hf": "5 P (2 at 2.67, 1 at 2.68 and 2 at 2.75 Å), 6 Rh at 2.89 to 3.06 Å and 4 Hf (2 at 3.28 and 2 at 3.39 Å) [1 more P at 3.71 Å]", "Rh": "4 P (3 at 2.42 and 1 at 2.54 Å), 2 Rh at 2.81 Å and 6 Hf at 2.89 to 3.06 Å [RhP₄ tetrahedron, angles 97 to 118°]", "P": "4 Rh (3 at 2.42 and 1 at 2.54 Å) and 5 Hf (2 at 2.67, 1 at 2.68 and 2 at 2.75 Å)"}, "lowest_mixture_of_other_formulas": [{"formula": "HfP", "space_group": "P6_3/mmc", "share_of_atoms": 0.485, "formation_energy_eV_per_atom": -1.437, "structure_is_from": "the Materials Project"}, {"formula": "Rh2P", "space_group": "Fm-3m", "share_of_atoms": 0.273, "formation_energy_eV_per_atom": -0.844, "structure_is_from": "the Materials Project"}, {"formula": "Hf3Rh5", "space_group": "Pbam", "share_of_atoms": 0.242, "formation_energy_eV_per_atom": -0.945, "structure_is_from": "the Materials Project"}], "energy_above_that_mixture_meV_per_atom": -164}, "notes_on_the_results": {"notes": ["Through its 5 P, Hf shares edges with 6 Hf and 6 Rh, and corners with 8 Hf (Hf–P–Hf 136 to 138°) and 8 Rh. Through its 4 P, Rh shares edges with 6 Hf and 2 Rh, and corners with 8 Hf and 8 Rh (Rh–P–Rh 102 to 128°).", "The relaxed crystal is itself among the listed phases, one built by analogy with a form of ZrRhP.", "No lower state came from starting with parallel spins.", "It has no gap, as the valence and conduction bands overlap, by at least 0.22 eV.", "With spin–orbit coupling it has no gap, as the valence and conduction bands overlap by at least 0.16 eV. Without it there is none, as they overlap by at least 0.22 eV. The two overlaps come from different k-points, so a change in them needn't all be the coupling's."]}, "run_times": {"relaxation_and_ground_state": ["The learned potential PET-MAD, first guess at the structure, which DFT may not use (12 atoms): 13 s on 4 vCPUs (Intel Xeon).", "r²SCAN single point, 5 runs (12 atoms): from 19 s (54 k-points, spin-polarised) to 45 s (500 k-points) on 4 vCPUs (Intel Xeon), summing to 2.6 min.", "r²SCAN relaxation (12 atoms, 224 k-points, 5 steps): 21 s on 4 vCPUs (AMD EPYC).", "r²SCAN single point with band energies, 4 runs (12 atoms, 270 k-points): from 15 s (bands at 22 k-points) to 63 s (bands at 695 k-points) on 4 vCPUs (Intel Xeon 6975P-C), summing to 2.3 min.", "r²SCAN single point with density of states (12 atoms, 108 k-points, 864-point k-mesh for the density of states): 18 s on 4 vCPUs (Intel Xeon 6975P-C).", "r²SCAN+SOC single point with density of states (12 atoms, 108 k-points, 864-point k-mesh for the density of states): 3.3 min on 4 vCPUs (Intel Xeon Platinum 8124M).", "r²SCAN+SOC single point with band energies (12 atoms, 108 k-points, bands at 15 k-points): 22 s on 16 vCPUs (AMD EPYC).", "Together these used 42 vCPU-minutes."]}}